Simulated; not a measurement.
{"formula": "Ag5I4Cl", "space_group": "R3m", "property": "effective masses", "method": {"name": "r²SCAN+rVV10 without spin–orbit coupling or phonons, as the bare bands' conductivity masses, averaged over each edge's carriers at 300 K", "program": "The DFT code and BoltzTraP2 26.3.1", "known_error": "In our tests against HSE06 with spin–orbit coupling, r²SCAN's mean masses were 8% off for the electrons of 12 semiconductors and 13% off for the holes of nine, which were mostly too light."}, "notes": ["A carrier's mass is the harmonic mean over directions.", "The distance to the next band is the least at one k-point, among the states within 0.1 eV of the edge.", "Spin–orbit coupling on its heavy atoms can change the masses markedly.", "Spin–orbit coupling splits a degenerate valence top, and can make the holes' density-of-states mass lighter.", "Values are capped at 50 mₑ. A heavier mass is only rough, and the interpolation's noise can make it far too light.", "The remaining notes are on the crystal's structure and ground state.", "r²SCAN+rVV10 puts Cu's and Ag's filled d levels too high, so such a compound's gap is typically 1 to 2 eV too narrow, and can close.", "With spin–orbit coupling a gap in r²SCAN+rVV10 is usually too narrow, so it needn't be nearer the real one than the gap without."], "structure": {"cell": {"a": 4.538, "c": 55.105}, "sites": [["Ag", "3a", 0, 0, 0], ["Ag", "3a", 0, 0, 0.1942], ["Ag", "3a", 0, 0, 0.402], ["Ag", "3a", 0, 0, 0.5971], ["Ag", "3a", 0, 0, 0.7907], ["I", "3a", 0, 0, 0.051], ["I", "3a", 0, 0, 0.2451], ["I", "3a", 0, 0, 0.6481], ["I", "3a", 0, 0, 0.8422], ["Cl", "3a", 0, 0, 0.4487]], "relaxed_in": "r²SCAN+rVV10", "starting_structure": "a calculated one from the Alexandria database"}, "values": {"electron_mass_mₑ": 0.26, "electron_masses_by_direction_mₑ": {"in the ab plane": 0.27, "along c": 0.24}, "electron_density_of_states_mass_mₑ": 0.24, "effective_density_of_conduction_states_at_300_K_per_cm3": 3e+18, "conduction_bottom_at": "Γ", "distance_to_the_next_conduction_band_eV": 1.0, "hole_mass_mₑ": 1.2, "hole_masses_by_direction_mₑ": {"in the ab plane": 0.8, "along c": "over 50"}, "hole_density_of_states_mass_mₑ": 2.2, "effective_density_of_valence_states_at_300_K_per_cm3": 8e+19, "valence_top_at": "Γ", "distance_to_the_next_valence_band_eV": 0.0}, "ground_state": {"method": "r²SCAN+rVV10", "program": "dft", "energy_above_hull_meV_per_atom": 45, "magnetic_order": "none"}, "notes_on_the_results": {"notes": ["Holes, whose edge lies at Γ: 0.80 mₑ in the ab plane and 64 along c, with a harmonic mean of 1.20. Their density-of-states mass, with all bands and valleys, is 2.17 mₑ. Two bands meet at the edge, to within 5 meV."]}, "run_times": {"this_property": ["r²SCAN+rVV10 single point with band energies, 2 runs (10 atoms, 25 k-points): 12 s (bands at 1 k-point) and 35 s (bands at 24 k-points) on 4 vCPUs (Intel Xeon).", "r²SCAN+rVV10 single point with band energies, 5 runs (10 atoms, 25 k-points): from 17 s to 34 s (both of those: bands at 320 k-points) on 16 vCPUs, summing to 1.9 min.", "BoltzTraP2, band interpolation and Boltzmann transport (10 atoms, 8 bands, 213 irreducible k-points): 13 s on 4 vCPUs (AMD EPYC).", "Together these used 35 vCPU-minutes."]}}